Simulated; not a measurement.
{"formula": "RbClO3", "space_group": "R3m", "property": "a first look at the phonon spectrum and its stability", "method": {"name": "harmonic phonons in a learned potential, starting from the crystal as relaxed in r²SCAN", "program": "the learned potential PET-MAD", "settings": {"potential": "PET-MAD"}, "run_in": "PET-MAD", "by_quantity": ["standard entropy: PET-MAD, harmonic, on a structure that the potential relaxed and DFT didn't, at 298 K", "heat capacity: PET-MAD, harmonic, at constant volume, on a structure that the potential relaxed and DFT didn't, at 298 K", "highest phonon at Γ without LO–TO splitting: PET-MAD, harmonic, on a structure that the potential relaxed and DFT didn't"], "in_general": "The potential, and not DFT, relaxes the crystal. Force constants come from moving each atom in a supercell. A potential has no electric fields or spins, so the LO–TO splitting is missing. In PET-MAD, 14 of 217 non-magnetic crystals known at room temperature have imaginary modes, and nine in ten of the stable ones' entropies lie within 8% of measured ones (CRC Handbook; Robie and Hemingway, 1995). The potential gives the forces, and no DFT is run. Our own scripts relax the crystal, and find the force constants and frequencies at the calculated wavevectors. phonopy interpolates, and the scripts sum over its modes."}, "notes": ["Harmonic phonons in the learned potential PET-MAD, which learned r²SCAN, from moving each atom in a supercell at least 15 Å across. The potential itself relaxed the crystal, to 17.22 Å³ per atom, and every value here is for that structure, which DFT didn't relax. The potential has no electric fields, so a polar insulator's LO–TO splitting is missing, and the top of its spectrum may be too low.", "Dispersion: every mode's frequency in cm⁻¹ along three lines from Γ, in the reciprocal axes of the conventional cell, up to the wave that doubles the primitive cell. A point with * is interpolated."], "caution": "Some of these results are doubtful; see the notes after them.", "values": {"has_no_imaginary_phonon_by_a_learned_potential": true, "lowest_optical_phonon_at_Γ_(negative_if_imaginary)_by_a_learned_potential_in_cm⁻¹": 76, "highest_phonon_at_Γ_without_the_LO_shift_by_a_learned_potential_in_cm⁻¹": 935, "lowest_phonon_among_the_waves_that_double_the_cell_(negative_if_imaginary)_by_a_learned_potential_in_cm⁻¹": 45, "most_imaginary_phonon_(negative_or_0_if_there_is_none)_by_a_learned_potential_in_cm⁻¹": 0, "top_of_the_phonon_spectrum_by_a_learned_potential_in_cm⁻¹": 1002, "mean_phonon_frequency_by_a_learned_potential_in_cm⁻¹": 352, "ratio_of_the_lowest_phonon_gap's_upper_edge_to_its_lower_(1_if_there_is_no_gap)_by_a_learned_potential": 3.0, "zero-point_energy_by_a_learned_potential_in_meV_per_atom": 65.5, "vibrational_entropy_at_298_K_by_a_learned_potential_in_J/(K·mol_of_atoms)": 29.2, "harmonic_heat_capacity_at_298_K_by_a_learned_potential_in_J/(K·mol_of_atoms)": 18.8}, "structure": {"cell": {"a": 6.077, "c": 8.113}, "sites": [["Rb", "3a", 0, 0, 0], ["Cl", "3a", 0, 0, 0.4665], ["O", "9b", 0.1314, 0.8686, 0.3961]], "relaxed_in": "r²SCAN", "starting_structure": "a measured one from the Crystallography Open Database"}, "notes_on_the_results": {"notes": ["Stability: no mode is imaginary at the wavevectors that were calculated. Between them the interpolation dips to 9i cm⁻¹ in a few modes, which is probably its own error.", "At Γ the optical modes are at 76, 104 (×2), 126, 144 (×2), 474 (×2), 595, 912 and 935 (×2) cm⁻¹. The whole spectrum's top is 1002 cm⁻¹.", "On the zone's boundary, where a wave doubles the cell, the lowest mode at each point is 45 cm⁻¹ at q = (0, 1/2, 1), 50 cm⁻¹ at q = (1/2, 0, 1/2) and 65 cm⁻¹ at q = (0, 0, 3/2). The softest has 76% of its kinetic energy on Rb and 16% on O. Rb moves furthest. Here q is in the reciprocal axes of the conventional cell.", "Branches, with each element's share of their kinetic energy: 9 from 0 to 158 cm⁻¹ (51% O, 33% Rb, 16% Cl); 2 from 473 to 482 cm⁻¹ (88% O, 12% Cl); 1 from 589 to 597 cm⁻¹ (70% O, 30% Cl); 3 from 912 to 1002 cm⁻¹ (65% O, 35% Cl). The widest gap between them spans 315 cm⁻¹. The lowest gap runs from 158 to 473 cm⁻¹, and the frequency of its upper edge is 3.00 times that of its lower edge.", "The mean frequency is 352 cm⁻¹. By element it is 71 for Rb, 480 for Cl and 403 for O. At 298 K the root-mean-square displacement along one axis, averaged over all directions, is 0.201 Å for Rb, 0.177 Å for Cl and 0.211 Å for O. No displacement here counts as a value, and each may be far off, since they rest on the longest waves, which the interpolation makes too soft.", "The zero-point energy is 65.5 meV per atom, and the vibrational free energy, with it, is 16 meV per atom at 298 K, −101 at 600 K and −309 at 1000 K. At 298 K the entropy is 29.2 and the heat capacity at constant volume 18.8 J/(K·mol of atoms), which is 75% of 3R. These leave out anharmonicity, thermal expansion and any part of the electrons or spins.", "Along (ζ, 0, 0), ζ = 0: 0 (×3), 76, 104 (×2), 126, 144 (×2), 474 (×2), 595, 912, 935 (×2); ζ = 3/8*: 41, 52, 75, 83, 101, 111, 124, 146, 148, 475, 478, 592, 922, 938, 995; ζ = 3/4: 48, 67, 76, 92, 98, 113, 118, 142, 151, 477, 479, 592, 926, 946, 974; ζ = 9/8*: 53, 58, 73, 99, 101, 110, 126, 147, 150, 478, 479, 595, 927, 953, 959; ζ = 3/2: 45, 54, 74, 90, 95, 117, 118, 144, 158, 477, 480, 590, 921, 955, 965.", "Along (ζ, ζ, 0), ζ = 0: as above; ζ = 1/6*: 34, 45, 64, 79, 104, 113, 126, 145, 149, 474, 477, 593, 920, 938, 982; ζ = 1/4: 44, 55, 77, 86, 102, 110, 124, 144, 150, 475, 479, 592, 921, 940, 1001; ζ = 1/3*: 45, 62, 76, 87, 101, 110, 121, 143, 151, 476, 480, 590, 920, 943, 996; ζ = 1/2: 45, 54, 74, 90, 95, 117, 118, 144, 158, 477, 480, 590, 921, 955, 965.", "Along (0, 0, ζ), ζ = 0: as above; ζ = 3/8*: 9 (×2), 38, 96, 101 (×2), 123, 142 (×2), 474 (×2), 596, 920, 939 (×2); ζ = 3/4*: 47 (×2), 63, 105 (×2), 114, 120, 141 (×2), 477 (×2), 597, 929, 948 (×2); ζ = 9/8*: 61 (×2), 68, 97 (×2), 105, 135, 149 (×2), 479 (×2), 594, 927, 959 (×2); ζ = 3/2: 65 (×2), 66, 86 (×2), 101, 141, 149 (×2), 480 (×2), 591, 923, 964 (×2)."], "on_the_method": {"caveats": ["Stability: no mode is imaginary at the wavevectors that were calculated. Between them the interpolation dips to 9i cm⁻¹ in a few modes, which is probably its own error."]}}, "run_times": {"this_calculation": ["The learned potential PET-MAD, relaxation, and finite-displacement phonons in a supercell (160 atoms, 30 displacements): 25 s on 4 vCPUs (Intel Xeon).", "phonopy, phonon spectrum and thermal properties from given force constants (5 atoms): 2 s on 4 vCPUs (Intel Xeon).", "phonopy, phonon dispersion from given force constants (5 atoms): 1 s on 4 vCPUs (Intel Xeon).", "Together these used 1.9 vCPU-minutes."]}}